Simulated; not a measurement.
{"formula": "Zn2SiO4", "space_group": "R-3", "property": "relaxed structure and ground state", "method": {"name": "PBEsol", "program": "dft", "in_general": "The crystal is relaxed with density functional theory in a plane-wave PAW code, using PBEsol, a GGA functional, with spin. DFT starts from a learned potential's guess (PET-MAD or PET-OMat) where that lies near the starting structure, and from the starting structure too where the guess goes far. A few collinear magnetic orders are tried wherever a moment survives, and the relaxation keeps the starting symmetry unless such an order lowers it. All this is at 0 K, for perfectly ordered crystals, without zero-point energy, spin–orbit coupling, a Hubbard U or long-range dispersion forces."}, "structure": {"cell": {"a": 13.959, "c": 9.28}, "sites": [["Zn", "18f", 0.0169, 0.2097, 0.0843], ["Zn", "18f", 0.0225, 0.2144, 0.4184], ["Si", "18f", 0.0156, 0.2114, 0.7503], ["O", "18f", 0.0031, 0.3221, 0.7484], ["O", "18f", 0.0776, 0.2062, 0.8973], ["O", "18f", 0.0824, 0.2077, 0.6061], ["O", "18f", 0.1044, 0.2152, 0.2497]], "relaxed_in": "PBEsol", "starting_structure": "a measured one from the Crystallography Open Database", "before_relaxation": {"space_group": "R-3", "cell": {"a": 13.948, "c": 9.315}, "sites": [["Zn", "18f", 0.0174, 0.2091, 0.0846], ["Zn", "18f", 0.0231, 0.215, 0.4186], ["Si", "18f", 0.0161, 0.2116, 0.7506], ["O", "18f", 0.0042, 0.322, 0.751], ["O", "18f", 0.0773, 0.2056, 0.8964], ["O", "18f", 0.0836, 0.2092, 0.6074], ["O", "18f", 0.106, 0.2164, 0.2505]]}}, "values": {"volume_Å3_per_atom": 12.43, "density_g_per_cm3": 4.25, "formation_energy_eV_per_atom": -2.09, "band_gap_eV": 2.85, "least_direct_gap_eV": 2.85, "magnetic_order": "none"}, "measured": ["Measured at an unlisted temperature: a = 13.948 Å and c = 9.315 Å (Klaska et al., Acta Crystallographica B, 1978; COD 9007627). The relaxed volume is 0.2% smaller. In the measured cell, the relaxed fractional coordinates put every atom within 0.03 Å of its measured place."], "notes_on_the_results": {"notes": ["Relaxed Zn₂SiO₄: space group R-3, 42 atoms in the primitive cell, 12.43 Å³ per atom, 4.25 g/cm³", "Neighbours: Zn1 and Zn2 have 4 O at 1.94 to 1.98 Å [ZnO₄ tetrahedron, angles 104 to 117°]. Si has 4 O (2 at 1.64 and 2 at 1.65 Å) [SiO₄ tetrahedron]. O1, O2, O3 and O4 have 1 Si at 1.64 to 1.65 Å and 2 Zn at 1.94 to 1.98 Å. The shortest Zn–Si distance is 3.08 Å and Zn–Zn 3.10 Å.", "Formation energy: −2.090 eV per atom, from hcp Zn (space group P6_3/mmc), Si (space group Fd-3m) and O₂ molecules.", "Magnetism: no moments survive from a start with parallel spins.", "Band gap (PBEsol): 2.85 eV, direct, at Γ."]}, "run_times": {"this_calculation": ["The learned potential PET-MAD, first guess at the structure, which DFT may not use (42 atoms): 16 s on 4 vCPUs (AMD EPYC).", "PBEsol single point, 2 runs (42 atoms): 6 s (3×3×3 k-mesh, spin-polarised) and 7 s (100 k-points) on 16 vCPUs (AMD EPYC).", "PBEsol relaxation (42 atoms, 3×3×3 k-mesh, 5 steps): 7 s on 16 vCPUs (AMD EPYC).", "PBEsol single point with band energies (42 atoms, 3×3×3 k-mesh, bands at 47 k-points): 12 s on 16 vCPUs (AMD EPYC).", "PBEsol single point with band energies (42 atoms, 3×3×3 k-mesh, bands at 3 k-points): 10 s on 4 vCPUs (AMD EPYC).", "Together these used 10 vCPU-minutes."]}}